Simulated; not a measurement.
{"formula": "SrCa4Mg", "space_group": "Pmma", "property": "plasma frequency and Fermi velocity", "method": {"name": "r²SCAN", "program": "The DFT code and BoltzTraP2 26.3.1", "known_error": "In our tests on 28 metals, its plasma frequencies missed the measured ones by 13% in the median and were mostly too high, most of all in the magnets Fe and FeSn, at 1.7 and 2.6 times the measured."}, "notes": ["BoltzTraP2 interpolated the bands from 3424 irreducible k-points. The sums over the Fermi surface are at 300 K, without spin–orbit coupling. The plasma frequency is Drude's, unscreened. All electrons are taken to have one mean free path λ, which isn't calculated. Correlations that make electrons heavier are left out.", "These are the figures of the magnetic order that is given, and can change much with that order."], "caution": "The crystal's structure or ground state is in some doubt; see the notes after the results.", "values": {"plasma_frequency_eV": 2.37, "rms_fermi_velocity_1e5_m_per_s": 3.06, "resistivity_times_mean_free_path_1e-16_ohm_m2": 29.5, "lowest_plasma_frequency_eV": 2.16, "highest_plasma_frequency_eV": 2.67, "resistivity_times_mean_free_path_along_best_axis_1e-16_ohm_m2": 23.9, "resistivity_times_mean_free_path_along_worst_axis_1e-16_ohm_m2": 33.9}, "structure": {"cell": {"a": 12.067, "b": 4.153, "c": 10.135}, "sites": [["Sr", "2e", 0.25, 0, 0.4308], ["Ca", "2a", 0, 0, 0], ["Ca", "2f", 0.25, 0.5, 0.0823], ["Ca", "4j", 0.0425, 0.5, 0.6874], ["Mg", "2e", 0.25, 0, 0.8077]], "relaxed_in": "r²SCAN", "starting_structure": "a calculated one from the Alexandria database"}, "ground_state": {"method": "r²SCAN", "program": "dft", "energy_above_hull_meV_per_atom": 45, "magnetic_order": "ferrimagnetic"}, "notes_on_the_results": {"notes": ["The plasma frequency is 2.67 eV along a, 2.27 along b and 2.16 along c, with a root mean square of 2.37.", "The resistivity times λ is 23.9 × 10⁻¹⁶ Ω m² along a, 32.9 along b and 33.9 along c, with a harmonic mean of 29.5.", "The mean plasma frequency is 1.71 eV for the majority spin and 1.65 eV for the minority spin, which add in squares. In these sums the two spins have 0.51 and 0.47 states per eV and atom, with root-mean-square velocities of 3.05 and 3.06 × 10⁵ m/s. With one relaxation time, the current's spin polarisation is 4%, in favour of the majority spin.", "The remaining notes are on the crystal's structure and ground state.", "The crystal's relaxation moved far from the starting structure.", "Another structure of this formula, one from Alexandria in space group P4/mmm, lies 22 meV per atom below the crystal.", "DFT often gives a metal weak moments that the real one lacks, so this one's may not be real."]}, "run_times": {"this_property": ["r²SCAN single point with band energies, 15 runs (12 atoms, 192 k-points, spin-polarised): from 85 s (bands at 520 k-points) to 3.9 min (bands at 856 k-points) on 16 vCPUs, summing to 35 min.", "BoltzTraP2, band interpolation and Boltzmann transport, 5 runs (12 atoms): from 4 s (22 bands, 36 irreducible k-points) to 15 s (23 bands, 1,290 irreducible k-points) on 4 vCPUs (AMD EPYC), summing to 32 s.", "BoltzTraP2, band interpolation and Boltzmann transport (12 atoms, 24 bands, 3,424 irreducible k-points): 42 s on 32 vCPUs (AMD EPYC).", "Together these used 9.7 vCPU-hours."]}}